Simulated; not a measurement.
{"formula": "Th2Mn2Si2C", "space_group": "C2/m", "property": "electric field gradients and quadrupole couplings", "method": {"name": "r²SCAN", "program": "dft", "known_error": "In our tests on 74 crystals, none a known magnet or with a U, 83 quadrupole couplings lay typically 10% from the measured ones, but small ones can be far off, and in four salts with nearly degenerate d orbitals Fe's Mössbauer splittings were mostly 1.6 to 3 times too large."}, "notes": ["The gradients are for atoms at rest. Vzz is the tensor's principal value of largest size. A coupling is the size of eQVzz/h, for the isotope's tabulated quadrupole moment Q (Stone, IAEA, INDC(NDS)-0833, 2021).", "Spin–orbit coupling is left out, which can move the gradients at and beside Th. In our tests it moved some heavy elements' by next to nothing, and Bi's in Bi₂Se₃ by over half.", "We haven't compared a gradient at Th with measurement, so the known error doesn't cover it.", "The gradients are those of the magnetic state, whose order, uneven filling of the orbitals or slight distortion can give a site a gradient or an asymmetry that the structure's symmetry forbids. Where it makes a site's atoms differ, the largest is given. An NQR line leaves out the hyperfine field of that order, which would split it.", "The remaining notes are on the crystal's structure and ground state.", "r²SCAN can give a metal moments that are too large, or that the real one lacks, and can choose the wrong order."], "caution": "Some of these results are doubtful; see the notes after them.", "values": {"sites": {"Th": {"Vzz_1e21_V_per_m2": -15.2, "asymmetry": 0.71, "isotope": "229Th", "quadrupole_coupling_size_MHz": 1142, "highest_NQR_line_MHz": 317}, "Mn": {"Vzz_1e21_V_per_m2": -4.71, "asymmetry": 0.3, "Vzz_axis": "towards a neighbouring C", "isotope": "55Mn", "quadrupole_coupling_size_MHz": 37.6, "highest_NQR_line_MHz": 11.1}, "Si": {"Vzz_1e21_V_per_m2": 4.05, "asymmetry": 0.16}, "C": {"Vzz_1e21_V_per_m2": -1.43, "asymmetry": 0.56}}}, "structure": {"cell": {"a": 11.485, "b": 4.023, "c": 7.161, "beta": 130.22}, "sites": [["Th", "4i", 0.4371, 0, 0.1673], ["Mn", "4i", 0.1992, 0, 0.3175], ["Si", "4i", 0.1495, 0, 0.6083], ["C", "2a", 0, 0, 0]], "relaxed_in": "r²SCAN", "starting_structure": "a calculated one from the Open Quantum Materials Database"}, "ground_state": {"method": "r²SCAN", "program": "dft", "energy_above_hull_meV_per_atom": 0, "magnetic_order": "antiferromagnetic"}, "notes_on_the_results": {"notes": ["By Löwdin's projections, Mn's d orbitals hold 5.66 electrons, and dxy + dx²−y² − (dxz + dyz)/2 − dz² is +0.01, with z along the axis of Vzz. These counts move charge from anions to cations, so they compare only between sites with like neighbours, and to about 0.03 electron. A positive imbalance makes Vzz more positive, but uneven p orbitals, which aren't counted, often outweigh it.", "At Th, Si and C, a coarser mesh of k-points may change the gradient by up to a quarter, or by 0.04 × 10²¹ V/m² where it is small."]}, "run_times": {"this_property": ["r²SCAN single point with electric field gradients, 2 runs (14 atoms, spin-polarised): 35 s (384 k-points) and 77 s (864 k-points) on 16 vCPUs (Intel Xeon).", "r²SCAN single point (14 atoms, 384 k-points, spin-polarised): 50 s on 16 vCPUs (Intel Xeon).", "Together these used 43 vCPU-minutes."]}}